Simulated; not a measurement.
{"series": "O at the asymmetric 52.2° boundary (3 -4 0)/(2 -11 10) (Σ75) of Rh (fcc)", "what_changes": "the coverage", "about": "These values are gathered from the members' own records, and the series may have further members that aren't given here. A pair of members is compared in the methods that have both. The methods disagree on it if two put it in opposite orders, each by more than any stated margin, and it's otherwise too close to tell if one is within that margin. Signs are counted likewise. A percentage is null where the mean size is within the margin. Agreement between methods doesn't show that they're right.", "quantities": [{"quantity": "the added specific resistance at 300 K, in fΩ m²", "methods_and_checks": ["Plane-wave DFT, of one flat boundary in a small repeat, which r²SCAN relaxed from learned potentials' proposals. Clean, it has about 0.41 fΩ m² in r²SCAN. A resistance is from the Landauer transmission, and leaves out the perfect crystals' ballistic one. We found no usable measurement of what a known amount of an impurity adds to a boundary's resistance. On elemental metals' clean boundaries this method missed its lab check, as in earlier studies, since real polycrystals resisted up to several times as much. These energies haven't been compared with measurements."], "members": [{"member": "1.85 per nm²", "note": "The host has changed its form, which the added resistance includes. With the guests taken out again, r²SCAN relaxes it to 0.33 eV a repeat above the clean form, where it has 0.434 fΩ m² against the clean form's 0.414.", "r²SCAN": 0.055, "PBEsol": 0.049, "LAK": 0.059}, {"member": "3.69 per nm²", "note": "The host has changed its form, which the added resistance includes. With the guests taken out again, r²SCAN relaxes it to 0.38 eV a repeat above the clean form, where it has 0.433 fΩ m² against the clean form's 0.414. Fewer than two of the independent searches ended on a form that r²SCAN puts within 0.03 J/m² of this one, so a lower one may well exist.", "r²SCAN": 0.079, "PBEsol": 0.068, "LAK": 0.092}, {"member": "5.54 per nm²", "note": "The host has changed its form, which the added resistance includes. With the guests taken out again, r²SCAN relaxes it to 1.56 eV a repeat above the clean form, where it has 0.4 fΩ m² against the clean form's 0.414.", "r²SCAN": 0.124, "PBEsol": 0.107, "LAK": 0.141}], "agreement": {"margin": 0.006, "all methods": {"on_each_member's_sign": {"agree": 3, "disagree": 0}, "on_each_pair's_order": {"agree": 3, "disagree": 0}}, "PBEsol against r²SCAN": {"on_each_member's_sign": {"agree": 3, "disagree": 0}, "on_each_pair's_order": {"agree": 3, "disagree": 0}, "mean_difference": -0.0113, "mean_absolute_difference_as_percent_of_the_mean_size": 13.2, "mean_absolute_difference_in_changes_between_members_as_percent_of_their_mean_size": 15.9}, "LAK against r²SCAN": {"on_each_member's_sign": {"agree": 3, "disagree": 0}, "on_each_pair's_order": {"agree": 3, "disagree": 0}, "mean_difference": 0.0113, "mean_absolute_difference_as_percent_of_the_mean_size": 13.2, "mean_absolute_difference_in_changes_between_members_as_percent_of_their_mean_size": 18.8}}}, {"quantity": "the segregation energy from the bulk, in eV for each guest, which favours the boundary if negative", "methods_and_checks": ["Plane-wave DFT, of one flat boundary in a small repeat, which r²SCAN relaxed from learned potentials' proposals. Clean, it has about 0.41 fΩ m² in r²SCAN. A resistance is from the Landauer transmission, and leaves out the perfect crystals' ballistic one. We found no usable measurement of what a known amount of an impurity adds to a boundary's resistance. On elemental metals' clean boundaries this method missed its lab check, as in earlier studies, since real polycrystals resisted up to several times as much. These energies haven't been compared with measurements."], "members": [{"member": "1.85 per nm²", "note": "The host has changed its form, which the added resistance includes. With the guests taken out again, r²SCAN relaxes it to 0.33 eV a repeat above the clean form, where it has 0.434 fΩ m² against the clean form's 0.414.", "r²SCAN": -1.84, "PBEsol": -1.96, "RPBE": -1.74}, {"member": "3.69 per nm²", "note": "The host has changed its form, which the added resistance includes. With the guests taken out again, r²SCAN relaxes it to 0.38 eV a repeat above the clean form, where it has 0.433 fΩ m² against the clean form's 0.414. Fewer than two of the independent searches ended on a form that r²SCAN puts within 0.03 J/m² of this one, so a lower one may well exist.", "r²SCAN": -1.86, "PBEsol": -2.0, "RPBE": -1.76}, {"member": "5.54 per nm²", "note": "The host has changed its form, which the added resistance includes. With the guests taken out again, r²SCAN relaxes it to 1.56 eV a repeat above the clean form, where it has 0.4 fΩ m² against the clean form's 0.414.", "r²SCAN": -1.88, "PBEsol": -2.03, "RPBE": -1.81}], "agreement": {"margin": 0.1, "all methods": {"on_each_member's_sign": {"agree": 3, "disagree": 0}, "on_each_pair's_order": {"agree": 0, "disagree": 0, "too_close_to_tell": 3}}, "PBEsol against r²SCAN": {"on_each_member's_sign": {"agree": 3, "disagree": 0}, "on_each_pair's_order": {"agree": 0, "disagree": 0, "too_close_to_tell": 3}, "mean_difference": -0.137, "mean_absolute_difference_as_percent_of_the_mean_size": 7.3, "mean_absolute_difference_in_changes_between_members_as_percent_of_their_mean_size": null}, "RPBE against r²SCAN": {"on_each_member's_sign": {"agree": 3, "disagree": 0}, "on_each_pair's_order": {"agree": 0, "disagree": 0, "too_close_to_tell": 3}, "mean_difference": 0.09, "mean_absolute_difference_as_percent_of_the_mean_size": 4.8, "mean_absolute_difference_in_changes_between_members_as_percent_of_their_mean_size": null}}}]}